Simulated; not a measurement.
{"formula": "ZrCoPtZn", "space_group": "F-43m", "property": "magnetic ground state among collinear orders", "method": {"name": "r²SCAN", "program": "dft", "known_error": "On metals of V to Ni other than oxides and halides in our tests, it told rightly whether a magnet has a net moment or is an antiferromagnet in 82 of 96, made strong magnets' net moments 14% too large on average, and gave moments to 13 of 22 that have no magnetic order. Its competing phases and elements may have used any of our builds. Put on one zero, their energies agreed within 0.13 meV per atom in nine of ten, but about one magnetic run in fifty ended in another state."}, "notes": ["The moments are spins alone, and a site's is that within a sphere whose radius is about 0.4 of its atom's shortest bond.", "The values with spin–orbit coupling rest on a further run, with no atom moved and the spins started along c. All the others leave it out.", "r²SCAN puts the magnetic metals Cr, Fe and Co too low in energy beside many of their compounds, so one that has been made can seem unstable, most of all where that element is among its competing phases.", "Plain r²SCAN's moments in the antiferromagnetic metals that we tested were about right where the measured ones are large, but 1 to 2 μB too high where those are about 2 μB or less. Plain r²SCAN also gives moments, small or large, to many metals that have no magnetic order."], "caution": "Some of these results are doubtful; see the notes after them.", "structure": {"cell": {"a": 6.27}, "sites": [["Zr", "4a", 0, 0, 0], ["Co", "4c", 0.25, 0.25, 0.25], ["Pt", "4d", 0.75, 0.75, 0.75], ["Zn", "4b", 0.5, 0.5, 0.5]], "relaxed_in": "r²SCAN", "starting_structure": "a calculated one from the Open Quantum Materials Database"}, "values": {"magnetic_order": "antiferromagnetic", "kind_of_order_is_decided_in_this_method": true, "net_moment_μB_per_formula_unit": 0.0, "site_moments_μB": {"Co": [1.62, -1.62], "Pt": [0.07, -0.07]}, "with_spin_orbit": {"sizes_of_spin_moments_μB": {"Co": 1.62}}, "without_it_on_the_same_k_points": {"sizes_of_spin_moments_μB": {"Co": 1.62}}, "list_of_orders": [{"order": "the ground state's order (spins opposed in 2/3 of the Co–Co pairs at 4.43 Å and none at 6.27 Å)", "energy_meV_per_magnetic_atom": -48}, {"order": "parallel spins", "energy_meV_per_magnetic_atom": 0}, {"order": "spins opposed in 2/3 of the Co–Co pairs at 4.43 Å and 1/3 at 6.27 Å", "energy_meV_per_magnetic_atom": 19.3}, {"order": "spins opposed in half of the Co–Co pairs at 4.43 Å and all at 6.27 Å", "energy_meV_per_magnetic_atom": 167}]}, "ground_state": {"method": "r²SCAN", "program": "dft", "energy_above_hull_meV_per_atom": 58}, "notes_on_the_results": {"notes": ["By their coarse meshes of k-points, the list's energies can be several meV off.", "Spins are opposed in 2/3 of the Co–Co pairs at 4.43 Å and in none at 6.27 Å. The spins form alternating (100) layers, 3.1 Å apart.", "This is the lowest state found from five collinear starts. The list's distances and energies, per Co, are from rougher runs with fewer k-points, on the structure relaxed from parallel spins. With the full k-points, and relaxed only where that promised a gain, this state lies 51 meV per Co below parallel spins. Relaxing this order promised next to no gain, so its structure is the one to which the parallel start relaxed. The list leaves out the state without moments, which lies at +510."]}}